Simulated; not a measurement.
{"formula": "Na2InNpCl6", "space_group": "R3", "property": "magnetic ordering temperature, exchange couplings and magnons", "method": {"name": "r²SCAN+U (U = 1 eV on Np) fit to collinear orders' energies, with a classical Monte Carlo", "program": "The DFT code and UppASD 6.0.2", "known_error": "Our tests had too few crystals with such spins to give its error."}, "notes": ["These values belong to the calculated collinear order, which may well not be the real one, and another order would have others.", "The couplings are from the energies of collinear orders, with the relaxed crystal held. 10 runs were made, in cells of up to 40 atoms. The k-meshes have 12 to 25 points.", "The Curie–Weiss temperature is much rougher than an ordering temperature, and can have the wrong sign where couplings compete.", "With the same couplings, quantum spins S would have mean-field and Curie–Weiss temperatures (S + 1)/S times as large as these classical ones.", "With a U the couplings and magnons may still be too strong. Classical spins order too low, which can hide that in the temperature.", "The remaining notes are on the crystal's structure and ground state.", "The ground state's moments on neptunium are the spins alone, without the orbital moments that spin–orbit coupling brings. The real moments on neptunium, and their order, may be quite different, or they may vanish.", "r²SCAN+U can choose the wrong magnetic order, or give one to a crystal that really has none."], "caution": "Some of these results are doubtful; see the notes after them.", "values": {"curie_temperature_K": null}, "structure": {"cell": {"a": 7.21, "c": 19.512}, "sites": [["Na", "3a", 0, 0, 0], ["Na", "3a", 0, 0, 0.4879], ["In", "3a", 0, 0, 0.2061], ["Np", "3a", 0, 0, 0.6857], ["Cl", "9b", 0.0133, 0.3438, 0.753], ["Cl", "9b", 0.0216, 0.6044, 0.2572]], "relaxed_in": "r²SCAN+U (U = 1 eV on Np)", "starting_structure": "a calculated one from the Alexandria database"}, "ground_state": {"method": "r²SCAN+U", "program": "dft", "energy_above_hull_meV_per_atom": 46, "magnetic_order": "ferromagnetic", "kind_of_order_is_decided_in_this_method": false}, "notes_on_the_results": {"notes": ["The fit is too poor for any of the figures below to be given as a value. Such a misfit comes from couplings of more than two spins, from orbitals that are filled differently in different orders, or from longer couplings than could be fitted.", "They are fitted to E = −Σ J e·e over pairs of unit vectors, so a positive J favours parallel spins. There are 2 couplings, out to 7.7 Å, which take in those of longer bonds. The fit misses the energies by 0.01 meV per spin, where those energies span 0.10 meV per spin. The spins are Np 4.0 μB, by the orders' net moments. Spin–orbit coupling is left out, and the functional describes the f moments of Np badly, so what follows may be far from the truth.", "The chief couplings in meV, each with the first atom's number of such neighbours: Np–Np +0.01 (6 at 7.21 Å), +0.01 (6 at 7.72 Å).", "All of one atom's couplings add up to: Np +0.16 meV.", "In the model this order is stable against every small turn, so no spiral, canting or other order lies lower.", "In a classical Monte Carlo (UppASD) it orders at 0.48 K, against 0.61 K in mean field. The Curie–Weiss temperature is +0.61 K for these classical spins.", "Magnons, by UppASD's linear spin-wave theory without anisotropy: their band is 0.10 meV wide, and the stiffness D of ħω = Dq² is 0.72 meV Å², the geometric mean of three principal values that run from 0.65 to 0.89. That is an exchange stiffness A of 0.00 pJ/m.", "The remaining notes are on the crystal's structure and ground state.", "The magnetic order is undecided, since the lowest states are too close to rank with confidence. The spins lie 7.2 Å or more apart and hardly couple, so they would be paramagnetic at all but the lowest temperatures."]}, "run_times": {"this_property": ["r²SCAN+U single point, 8 runs (spin-polarised): from 15 s (20 atoms, 18 k-points) to 3.9 min (40 atoms, 12 k-points) on 16 vCPUs, summing to 11 min.", "r²SCAN+U single point, 2 runs (20 atoms, 25 k-points, spin-polarised): 70 s to 1.8 min each on 4 vCPUs (Intel Xeon).", "UppASD, classical Heisenberg Monte Carlo temperature scan with the model's ground state and spin waves (1 spin and 6 couplings per cell, supercells of some thousands of spins): 19 s on 16 vCPUs (Intel Xeon).", "Together these used 3.3 vCPU-hours."]}}